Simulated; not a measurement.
{"formula": "NH6AsO4", "space_group": "I-42d", "property": "electric field gradients and quadrupole couplings", "method": {"name": "r²SCAN", "program": "dft", "known_error": "In our tests on 74 crystals, 83 quadrupole couplings of various elements lay typically 10% from the measured ones, and within 25% four times in five, though small ones can be far off."}, "notes": ["The gradients are for atoms at rest. Vzz is the tensor's principal value of largest size. A coupling is the size of eQVzz/h, for the isotope's tabulated quadrupole moment Q (Stone, IAEA, INDC(NDS)-0833, 2021). A site's number counts its element's sites in the structure's order.", "Our tests had no ²H, and no ¹⁴N in a molecule. Where water or a CH₃, NH₃ or NH₄ group turns, a measured coupling is an average, and can be far smaller.", "The remaining notes are on the crystal's structure and ground state.", "The gap in r²SCAN is typically 20 to 30% too narrow, by our tests."], "structure": {"cell": {"a": 7.913, "c": 7.03}, "sites": [["N", "4a", 0, 0, 0], ["H", "8d", 0.3586, 0.25, 0.125], ["H", "16e", 0.061, 0.5835, 0.1626], ["As", "4b", 0, 0, 0.5], ["O", "16e", 0.0983, 0.6457, 0.888]], "relaxed_in": "r²SCAN", "starting_structure": "a calculated one from the Materials Project"}, "values": {"sites": {"N": {"Vzz_1e21_V_per_m2": 0.027, "asymmetry": 0.0, "isotope": "14N", "quadrupole_coupling_size_MHz": 0.013, "highest_NQR_line_MHz": 0.01}, "H1": {"Vzz_1e21_V_per_m2": 0.44, "asymmetry": 0.04, "isotope": "2H", "quadrupole_coupling_size_MHz": 0.03, "highest_NQR_line_MHz": 0.023}, "H2": {"Vzz_1e21_V_per_m2": 3.09, "asymmetry": 0.02, "isotope": "2H", "quadrupole_coupling_size_MHz": 0.214, "highest_NQR_line_MHz": 0.161}, "As": {"Vzz_1e21_V_per_m2": 0.99, "asymmetry": 0.0, "Vzz_axis": "along c", "isotope": "75As", "quadrupole_coupling_size_MHz": 7.46, "highest_NQR_line_MHz": 3.73}, "O": {"Vzz_1e21_V_per_m2": 12.7, "asymmetry": 0.47, "isotope": "17O", "quadrupole_coupling_size_MHz": 7.87, "highest_NQR_line_MHz": 2.27}}}, "ground_state": {"method": "r²SCAN", "program": "dft", "energy_above_hull_meV_per_atom": 52, "magnetic_order": "none"}, "notes_on_the_results": {"notes": ["By Löwdin's projections, As's p orbital along the axis of Vzz holds 0.67 electrons, and the two across it 0.65 each on average. These counts move charge from anions to cations, so they compare only between sites with like neighbours, and to about 0.03 electron. In our tests an imbalance of under 0.2 electron followed the gradient poorly.", "The remaining notes are on the crystal's structure and ground state.", "Another structure of this formula, one from the Materials Project in space group I-42d too but with its atoms arranged differently, lies 18 meV per atom below the crystal."]}, "run_times": {"this_property": ["r²SCAN single point with electric field gradients (24 atoms, 192 k-points): 13 s on 4 vCPUs (AMD EPYC).", "r²SCAN single point (24 atoms, 192 k-points): 24 s on 4 vCPUs (AMD EPYC).", "Together these used 2.5 vCPU-minutes."]}}